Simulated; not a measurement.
{"material": "amorphous Zn₅₀In₄₀Sn₁₀ oxide", "nominal_atomic_percent": {"In": 17.39, "O": 56.52, "Sn": 4.35, "Zn": 21.74}, "how_its_cells_were_made": "The learned potential PET-MAD-S 1.6 cooled 6 melts of about 100 atoms (starting temperature 2800 to 3200 K) at 61 to 200 K/ps, with its pressure corrected to DFT's, to 45% of their starting temperature, and then to 300 K in a few ps. VASP, in r²SCAN+rVV10 without spin, then relaxed each glass's atoms and volume at 0 K. Springs kept the hot anions from pairing. So fast a quench leaves more disorder than a real glass has, and the composition may really crystallise or unmix.", "cell": "Number 1 of 6. One cell's values scatter about the glass's.", "atoms_in_the_cell": {"In": 18, "O": 57, "Sn": 4, "Zn": 22}, "structure": {"method": "A learned potential's quench, last relaxed in r²SCAN+rVV10 by our DFT code.", "cubic_cell_side_angstrom": 10.875, "positions_angstrom": {"In": [[2.58, 4.0, 8.62], [5.78, 8.96, 9.23], [1.38, 9.97, 2.14], [6.4, 0.57, 0.63], [0.42, 7.06, 10.39], [1.11, 1.94, 4.09], [9.45, 6.27, 2.29], [8.42, 0.61, 9.07], [9.0, 9.17, 0.69], [6.93, 1.38, 3.79], [6.69, 10.01, 6.05], [4.49, 3.58, 5.42], [4.79, 6.64, 3.66], [10.1, 1.74, 1.49], [10.3, 3.67, 8.91], [1.54, 4.73, 2.33], [7.76, 7.14, 5.72], [8.14, 6.7, 9.03]], "O": [[2.06, 10.82, 8.94], [7.33, 9.88, 10.36], [0.21, 5.79, 3.65], [8.53, 5.84, 4.3], [3.46, 4.9, 6.87], [9.45, 8.43, 5.61], [3.35, 7.09, 5.06], [7.19, 5.9, 7.24], [6.91, 1.97, 10.0], [8.65, 7.12, 0.32], [5.94, 3.64, 7.82], [3.45, 6.07, 2.05], [2.44, 10.05, 6.19], [4.39, 8.18, 7.82], [3.75, 5.37, 9.72], [4.05, 8.73, 10.59], [5.96, 4.5, 0.2], [8.22, 4.58, 9.34], [6.22, 6.91, 9.77], [8.93, 8.53, 2.7], [2.81, 3.41, 1.33], [6.8, 0.58, 7.57], [7.89, 4.87, 1.91], [9.71, 4.62, 6.95], [5.87, 7.46, 2.08], [9.56, 0.24, 0.04], [0.3, 8.93, 0.51], [0.25, 5.84, 1.08], [5.68, 5.26, 4.89], [2.55, 3.79, 4.33], [1.11, 2.57, 8.47], [8.29, 0.17, 4.94], [9.67, 3.06, 10.85], [6.29, 8.26, 4.8], [0.78, 6.36, 6.03], [5.45, 2.86, 3.59], [5.36, 0.16, 4.82], [7.79, 3.04, 5.28], [3.86, 2.51, 9.55], [0.83, 5.22, 9.18], [1.56, 0.58, 0.66], [7.46, 8.71, 7.58], [0.77, 9.03, 3.9], [10.19, 10.61, 8.26], [6.49, 10.51, 2.48], [1.75, 7.81, 8.87], [4.41, 0.89, 1.21], [9.96, 7.54, 8.69], [7.78, 1.98, 1.78], [10.69, 0.38, 2.94], [8.89, 2.3, 7.85], [0.2, 1.44, 5.82], [4.87, 0.09, 9.41], [3.27, 9.12, 2.77], [4.12, 1.98, 6.73], [0.12, 3.15, 2.76], [2.9, 0.96, 3.69]], "Sn": [[3.2, 0.79, 10.42], [5.37, 1.77, 8.35], [7.83, 3.96, 7.17], [7.74, 3.54, 0.31]], "Zn": [[3.48, 7.23, 9.52], [4.52, 10.57, 3.0], [3.94, 7.89, 1.36], [2.21, 5.4, 5.32], [2.69, 9.27, 7.91], [0.61, 6.58, 7.79], [4.33, 6.65, 6.73], [9.55, 9.04, 7.43], [10.17, 5.03, 5.18], [7.19, 4.42, 3.81], [4.08, 4.66, 0.69], [7.02, 8.74, 3.03], [0.96, 0.87, 7.5], [0.43, 10.45, 10.03], [3.59, 0.55, 5.57], [5.62, 5.07, 9.16], [9.75, 9.9, 4.1], [9.19, 1.61, 5.98], [6.74, 6.34, 0.79], [3.83, 2.37, 2.55], [0.08, 7.49, 4.68], [2.54, 8.83, 4.72]]}}, "density": {"method": "The volume that VASP's r²SCAN+rVV10 gave after the learned potential's quench.", "known_error": "It was 4% from the measured density (root mean square) in 45 oxide glasses and dense films.", "g_per_cm3": 6.32}, "thermal_conductivity": {"method": "Calculated by the harmonic theory of Allen and Feldman, in r²SCAN+rVV10 without spin, by our plane-wave PAW DFT code. That relaxed the cell's atoms again at its volume, to 0.003 eV/Å, and found its force constants by perturbation theory, at 500 eV and Γ. They were interpolated to 4×4×4 wavevectors, with the long-ranged forces of the Born charges. A mode's diffusivity sums its couplings to the others by the heat flux, and we gave that sum's delta function a Gaussian's standard deviation of 0.94 meV, which is four spacings of the lower half of the modes. The modes have Bose–Einstein statistics, and the structure is frozen at every temperature. Anharmonicity, the long free paths of sound waves, any electrons' heat and a film's interfaces are left out.", "known_error": "It usually reads low, and it failed its check on films. For about 55 bulk oxide glasses at room temperature, it gave a median 0.8 of the measured value, and 0.65 to 1.1 for eight in ten. About a quarter of those were measured as diffusivities, which we multiplied by our own heat capacities. For 19 oxide and nitride films the median was 0.8 too, but that range was 0.5 to 1.6, and it predicted the changes between one laboratory's films no better than assuming none. In–Zn and In–Ga–Zn oxides read 0.45 to 0.75, and no oxide of Hf or Zr could be checked. Other temperatures are nearly unchecked, and the cold values can be much lower still, as Si₃N₄'s was at 100 K.", "at_300_k_w_per_m_k": 0.776, "along_x_y_and_z_at_300_k_w_per_m_k": [0.751, 0.764, 0.813], "by_temperature_w_per_m_k": {"100 K": 0.45, "150 K": 0.583, "200 K": 0.674, "250 K": 0.735, "300 K": 0.776, "400 K": 0.825, "500 K": 0.852, "600 K": 0.867}}, "dielectric_response": {"method": "Perturbation theory in r²SCAN+rVV10 by our DFT code, on a shifted 2×2×2 mesh, with the ions' part from the harmonic modes at Γ. One soft mode can dominate that part in a cell.", "known_error": "These weren't themselves checked against measurements. In 356 oxide cells both constants were a median 2% above those of a method in VASP, whose static constant erred by about 25% against measured oxides. That one was 1.6 to 1.8 times too high for five of nine films with much La or Zr, and only 0.4 to 0.6 of the four highest measured constants, those of Nb₂O₅, SrTa₂O₆, LaLuO₃ and a bismuth borate.", "electronic_dielectric_constant": 4.47, "static_dielectric_constant": 17.6, "mean_born_charges_e": {"In": 3.22, "O": -2.12, "Sn": 4.03, "Zn": 2.12}}, "notes_on_the_results": {"remarks": ["2 of the 6 melts showed Bragg peaks at first, and ended amorphous only when cooled again, faster."]}, "run_times": ["r²SCAN+rVV10 relaxation, perturbation theory with a field and Allen–Feldman sums in our DFT code (101 atoms): 803 s on 16 vCPUs (AMD EPYC)."]}